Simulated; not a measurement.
{"formula": "Sr6PdBi2", "space_group": "P-62m", "property": "electric field gradients and quadrupole couplings", "method": {"name": "r²SCAN+rVV10", "program": "our DFT code", "known_error": "In our tests on 74 crystals, none a known magnet or with a U, 83 quadrupole couplings lay typically 10% from the measured ones, but small ones can be far off, and in four salts with nearly degenerate d orbitals Fe's Mössbauer splittings were mostly 1.6 to 3 times too large."}, "notes": ["The gradients are for atoms at rest. Vzz is the tensor's principal value of largest size. A coupling is the size of eQVzz/h, for the isotope's tabulated quadrupole moment Q (Stone, IAEA, INDC(NDS)-0833, 2021, and for Bi arXiv:2503.19488). A site's number counts its element's sites in the structure's order. The gradients are calculated with harder PAW data than usual, which can change the gradients at elements other than Bi by about a tenth.", "Spin–orbit coupling is left out, which can move the gradients at and beside Bi. In our tests it moved some heavy elements' by next to nothing, and Bi's in Bi₂Se₃ by over half.", "The gradient at Pd is what is left of large parts that cancel. In our repeats of gradients over 0.3 × 10²¹ V/m² that passed our other checks, our DFT code's and VASP's sizes differed by over a quarter at 3 of 36 sites of Pd and 12 of 55 of Pt.", "The gradients are those of the magnetic state, whose order, uneven filling of the orbitals or slight distortion can give a site a gradient or an asymmetry that the structure's symmetry forbids. Where it makes a site's atoms differ, the largest is given. An NQR line leaves out the hyperfine field of that order, which would split it."], "caution": "Some of these results are doubtful; see the notes after them.", "values": {"sites": {"Sr1": {"Vzz_1e21_V_per_m2": -1.75, "asymmetry": 0.98, "isotope": "87Sr", "quadrupole_coupling_size_MHz": 12.9, "highest_NQR_line_MHz": 1.97}, "Sr2": {"Vzz_1e21_V_per_m2": 2.72, "asymmetry": 0.04, "isotope": "87Sr", "quadrupole_coupling_size_MHz": 20.1, "highest_NQR_line_MHz": 3.35}, "Pd": {"Vzz_1e21_V_per_m2": 7.13, "asymmetry": 0.0, "isotope": "105Pd", "quadrupole_coupling_size_MHz": 114, "highest_NQR_line_MHz": 34.1}, "Bi": {"Vzz_1e21_V_per_m2": -1.05, "asymmetry": 0.0, "Vzz_axis": "along c", "isotope": "209Bi", "quadrupole_coupling_size_MHz": 10.7, "highest_NQR_line_MHz": 1.78}}}, "structure": {"cell": {"a": 8.901, "c": 4.808}, "sites": [["Sr", "3f", 0.4103, 0, 0], ["Sr", "3g", 0.7549, 0, 0.5], ["Pd", "1a", 0, 0, 0], ["Bi", "2d", "1/3", "2/3", 0.5]], "relaxed_in": "r²SCAN+rVV10", "starting_structure": "a calculated one from the Alexandria database"}, "ground_state": {"method": "r²SCAN+rVV10", "program": "our DFT code", "energy_above_hull_meV_per_atom": 78, "magnetic_order": "ferromagnetic", "kind_of_order_is_decided_in_this_method": false}, "notes_on_the_results": {"notes": ["By Löwdin's projections, Bi's p orbital along the axis of Vzz holds 1.33 electrons, and the two across it 1.32 each on average. These counts move charge from anions to cations, so they compare only between sites with like neighbours, and to about 0.03 electron. In our tests an imbalance of under 0.2 electron followed the gradient poorly.", "At Sr1, Sr2 and Pd, a coarser mesh of k-points may change the gradient by up to a quarter, or by 0.04 × 10²¹ V/m² where it is small.", "Where the asymmetry is near 1, Vzz's sign and axis say little.", "The remaining notes are on the crystal's structure and ground state.", "The magnetic order is undecided, since a rougher run with opposed spins, which are slight within the atomic spheres, ended near or below parallel spins and wasn't followed up. DFT often gives a metal weak moments that the real one lacks, so this one's may not be real."]}, "run_times": {"this_property": ["Our DFT code, r²SCAN+rVV10 single point with electric field gradients, 2 runs (9 atoms, spin-polarised, 800 eV cutoff): 1.8 min (637 k-points) and 4.3 min (1,377 k-points) on 16 vCPUs.", "Our DFT code, r²SCAN+rVV10 single point (9 atoms, 360 k-points, spin-polarised): 35 s on 16 vCPUs (AMD EPYC).", "Together these used 1.8 vCPU-hours."]}}